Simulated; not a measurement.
{"material": "amorphous La₆₀Zr₄₀ oxide", "nominal_atomic_percent": {"La": 22.22, "O": 62.96, "Zr": 14.81}, "how_its_cells_were_made": "The learned potential PET-MAD-S 1.6 cooled 6 melts of about 99 atoms (starting temperature 3900 to 4500 K) at 95 to 300 K/ps, with its pressure corrected to DFT's, to 45% of their starting temperature, and then to 300 K in a few ps. VASP, in r²SCAN+rVV10 without spin, then relaxed each glass's atoms and volume at 0 K. Springs kept the hot anions from pairing. So fast a quench leaves more disorder than a real glass has, and the composition may really crystallise or unmix.", "cell": "Number 2 of 6. One cell's values scatter about the glass's.", "atoms_in_the_cell": {"La": 22, "O": 63, "Zr": 15}, "structure": {"method": "A learned potential's quench, last relaxed in r²SCAN+rVV10 by our DFT code.", "cubic_cell_side_angstrom": 11.442, "positions_angstrom": {"La": [[7.93, 10.4, 4.17], [2.54, 8.31, 6.9], [7.45, 5.05, 7.43], [11.4, 8.62, 3.07], [4.06, 9.72, 9.7], [5.99, 1.16, 1.44], [6.5, 8.7, 1.37], [3.08, 7.61, 1.21], [11.43, 4.59, 2.16], [4.24, 1.87, 9.49], [5.43, 6.83, 5.1], [0.27, 5.21, 9.85], [8.2, 3.06, 4.02], [0.33, 3.03, 5.94], [9.69, 10.67, 0.67], [8.6, 3.24, 11.01], [2.19, 11.39, 0.92], [3.24, 4.49, 7.33], [10.4, 10.35, 6.85], [0.46, 8.99, 9.8], [4.93, 6.33, 9.72], [10.71, 6.34, 6.44]], "O": [[7.21, 0.71, 7.74], [3.06, 6.42, 5.61], [8.71, 7.0, 7.39], [9.63, 3.86, 6.42], [8.29, 3.37, 8.79], [2.3, 3.84, 2.51], [4.63, 4.72, 3.78], [10.39, 10.26, 4.52], [7.31, 3.56, 1.78], [1.99, 1.89, 8.04], [5.82, 10.59, 2.75], [7.27, 10.87, 0.31], [9.65, 9.76, 9.11], [2.66, 3.56, 5.18], [4.78, 2.77, 7.4], [9.28, 1.13, 5.43], [0.87, 4.85, 7.62], [4.64, 3.18, 1.59], [9.99, 5.07, 0.2], [8.94, 0.65, 2.66], [7.51, 5.45, 4.48], [5.87, 11.01, 5.36], [4.96, 7.02, 2.65], [10.19, 6.5, 2.41], [6.72, 9.68, 9.12], [2.94, 10.11, 5.47], [10.2, 7.09, 9.86], [2.32, 9.37, 11.22], [1.82, 10.45, 8.1], [3.0, 9.66, 2.61], [10.64, 1.27, 7.9], [11.04, 3.06, 10.23], [5.05, 8.5, 6.92], [2.83, 7.52, 9.07], [11.03, 8.48, 0.64], [0.83, 0.73, 5.44], [4.93, 8.21, 11.17], [2.24, 2.17, 11.06], [3.63, 4.19, 9.8], [5.87, 2.12, 4.03], [0.47, 5.09, 4.61], [9.99, 7.61, 4.72], [5.23, 5.68, 7.32], [1.6, 5.31, 0.31], [10.71, 2.75, 3.56], [4.52, 0.03, 7.73], [0.14, 11.13, 2.22], [6.47, 1.81, 10.53], [4.52, 5.5, 0.53], [4.3, 0.08, 11.08], [8.9, 8.89, 2.35], [7.53, 6.43, 1.67], [7.18, 6.36, 9.49], [8.24, 8.39, 11.16], [8.12, 9.74, 6.51], [7.22, 2.87, 6.16], [0.35, 11.33, 10.66], [3.63, 0.93, 2.62], [9.12, 0.96, 10.46], [3.78, 1.18, 5.21], [1.61, 6.78, 2.85], [6.99, 8.23, 4.13], [0.22, 8.31, 7.26]], "Zr": [[7.43, 0.15, 9.88], [5.79, 5.1, 2.05], [9.51, 7.07, 0.52], [3.06, 3.92, 0.41], [10.74, 0.68, 3.76], [8.42, 8.08, 9.1], [5.69, 1.53, 6.18], [8.82, 2.08, 7.29], [8.47, 7.0, 3.56], [3.89, 2.72, 3.67], [2.49, 0.3, 6.67], [2.38, 5.39, 4.06], [6.27, 10.04, 7.12], [0.49, 1.49, 9.5], [4.11, 10.81, 3.86]]}}, "density": {"method": "The volume that VASP's r²SCAN+rVV10 gave after the learned potential's quench.", "known_error": "It was 4% from the measured density (root mean square) in 45 oxide glasses and dense films.", "g_per_cm3": 6.02}, "thermal_conductivity": {"method": "Calculated by the harmonic theory of Allen and Feldman, in r²SCAN+rVV10 without spin, by our plane-wave PAW DFT code. That relaxed the cell's atoms again at its volume, to 0.003 eV/Å, and found its force constants by perturbation theory, at 500 eV and Γ. They were interpolated to 4×4×4 wavevectors, with the long-ranged forces of the Born charges. A mode's diffusivity sums its couplings to the others by the heat flux, and we gave that sum's delta function a Gaussian's standard deviation of 0.93 meV, which is four spacings of the lower half of the modes. The modes have Bose–Einstein statistics, and the structure is frozen at every temperature. Anharmonicity, the long free paths of sound waves, any electrons' heat and a film's interfaces are left out.", "known_error": "It usually reads low, and it failed its check on films. For about 55 bulk oxide glasses at room temperature, it gave a median 0.8 of the measured value, and 0.65 to 1.1 for eight in ten. About a quarter of those were measured as diffusivities, which we multiplied by our own heat capacities. For 19 oxide and nitride films the median was 0.8 too, but that range was 0.5 to 1.6, and it predicted the changes between one laboratory's films no better than assuming none. In–Zn and In–Ga–Zn oxides read 0.45 to 0.75, and no oxide of Hf or Zr could be checked. Other temperatures are nearly unchecked, and the cold values can be much lower still, as Si₃N₄'s was at 100 K.", "cautions": ["Some of these results are doubtful; see the notes after them."], "at_300_k_w_per_m_k": 0.824, "along_x_y_and_z_at_300_k_w_per_m_k": [0.832, 0.821, 0.819], "by_temperature_w_per_m_k": {"100 K": 0.452, "150 K": 0.605, "200 K": 0.709, "250 K": 0.778, "300 K": 0.824, "400 K": 0.879, "500 K": 0.907, "600 K": 0.924}, "notes_on_the_results": {"cautions": ["In this cell, the Bragg reflections are near or over our limit for a glass, so there may be some crystalline order.", "In this cell, some interpolated modes away from Γ are imaginary, and are left out."]}}, "dielectric_response": {"method": "Perturbation theory in r²SCAN+rVV10 by our DFT code, on a shifted 2×2×2 mesh, with the ions' part from the harmonic modes at Γ. One soft mode can dominate that part in a cell.", "known_error": "These weren't themselves checked against measurements. In 356 oxide cells both constants were a median 2% above those of a method in VASP, whose static constant erred by about 25% against measured oxides. That one was 1.6 to 1.8 times too high for five of nine films with much La or Zr, and only 0.4 to 0.6 of the four highest measured constants, those of Nb₂O₅, SrTa₂O₆, LaLuO₃ and a bismuth borate.", "electronic_dielectric_constant": 4.44, "static_dielectric_constant": 24.6, "mean_born_charges_e": {"La": 4.18, "O": -2.63, "Zr": 4.9}}, "notes_on_the_results": {"remarks": ["3 of the 6 melts showed Bragg peaks at first, and ended amorphous only when cooled again, faster."]}, "run_times": ["r²SCAN+rVV10 relaxation, perturbation theory with a field and Allen–Feldman sums in our DFT code (100 atoms): 662 s on 16 vCPUs (AMD EPYC)."]}